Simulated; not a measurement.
{"formula": "BaMg2Ag3", "space_group": "Cmcm", "property": "Bader charges", "method": {"name": "r²SCAN, with Bader's analysis of the density", "program": "our DFT code", "known_error": "In our tests on over 100 crystals, our DFT code's and VASP's mean charges of an element differed by 0.01 e in the median, and by about 0.3 e at most, in perchlorates, where our DFT code's match a calculation with all the electrons."}, "notes": ["Sites are numbered by element in the order of the structure's list, and are given only where an element's atoms differ by 0.05 e or more.", "A Bader charge is not an oxidation state: in a salt it's usually smaller, and in an alloy it also counts how the atoms share the space.", "Our own script averages the atoms' charges, and gives any maximum of the density on a bond between two like atoms of a non-metal or metalloid to those atoms.", "Electrons between the atoms, as in an electride, count as an atom's unless the density has a maximum there."], "values": {"mean_charges_e": {"Ba": 1.27, "Mg": 1.4, "Ag": -1.35}, "charges_of_unlike_sites_e": {"Ag1": -1.18, "Ag2": -1.44}, "mean_basin_volumes_Å3": {"Ba": 30.9, "Mg": 8.3, "Ag": 34.3}}, "structure": {"cell": {"a": 11.247, "b": 9.057, "c": 5.907}, "sites": [["Ba", "4c", 0, 0.1888, 0.25], ["Mg", "8e", 0.2909, 0, 0], ["Ag", "4c", 0, 0.5711, 0.25], ["Ag", "8g", 0.1878, 0.7734, 0.25]], "relaxed_in": "r²SCAN", "starting_structure": "a calculated one from the Alexandria database"}, "ground_state": {"method": "r²SCAN", "program": "our DFT code", "energy_above_hull_meV_per_atom": 24, "magnetic_order": "none"}, "run_times": {"this_property": ["Our DFT code, r²SCAN single point with Bader charges (12 atoms, 288 k-points): 14 s on 16 vCPUs (AMD EPYC)."]}}